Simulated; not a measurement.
{"formula": "Y2MgPt3Si4", "space_group": "P-4m2", "property": "optical response and colour of a metal", "method": {"name": "r²SCAN", "program": "dft", "known_error": "In our tests on 21 metals, its reflectance near 633 nm missed the measured one by 4 percentage points in the median, but by 19 to 28 in copper, TiN and AuAl₂, and in an earlier test by 38 in VN."}, "notes": ["The spectrum is that of independent particles, without local fields or spin–orbit coupling. The free electrons' damping isn't calculated, but taken as 0.1 eV. The transitions between bands are smeared by 0.1 eV, and their lifetimes, which would smooth peaks and dips, are left out.", "A reflectance is a flat surface's at normal incidence, and the colour is that of its mirror reflection in daylight. They and ε are means over polarisations. The film is free-standing and has that mean ε, and the sunlight is AM1.5G. The sphere is far smaller than the wavelength, and a value for a range is a mean over photon energy.", "The lowest plasmon is taken as the first energy at which ε₁ rises through zero with an ε₂ under 2, or under 5 if that zero is sharp. The strongest peak of energy loss can lie far higher. Over 8 eV ε₁ often grazes zero, so the plasmon can be many eV wide, and another zero could have counted. Its energy hasn't been tested against measurement."], "values": {"unscreened_plasma_energy_of_free_electrons_eV": 4.79, "least_unscreened_plasma_energy_over_polarisations_eV": 3.07, "polarisation_of_plasmon_and_onset": "across c", "lowest_plasmon_eV": 17.46, "interband_onset_eV": null, "reflectance_percent": {"450 nm": 43, "550 nm": 42, "633 nm": 45, "650 nm": 44}, "permittivity_at_633_nm": {"ε1": 1.4, "ε2": 13}, "interband_ε2": {"0.5 eV": 68, "0.75 eV": 31, "1 eV": 19, "1.25 eV": 15, "1.5 eV": 12, "2 eV": 13, "3 eV": 12, "5 eV": 8.7}, "colour_CIELAB": {"L*": 71, "a*": 2, "b*": 0, "C*": 2}, "sunlight_absorbed_by_an_opaque_piece_percent": 45, "daylight_through_a_10_nm_film_percent": 35, "width_of_hyperbolic_range_eV": 0.0, "absorption_of_a_small_sphere_in_water_um2_per_um3": {"400 to 700 nm": 17, "700 to 1350 nm": 9.1}, "mean_interband_ε2_from_800_to_2500_nm": 25}, "structure": {"cell": {"a": 4.115, "c": 10.384}, "sites": [["Y", "2g", 0, 0.5, 0.2568], ["Mg", "1a", 0, 0, 0], ["Pt", "1b", 0.5, 0.5, 0], ["Pt", "2g", 0, 0.5, 0.621], ["Si", "1c", 0.5, 0.5, 0.5], ["Si", "1d", 0, 0, 0.5], ["Si", "2g", 0, 0.5, 0.8511]], "relaxed_in": "r²SCAN", "starting_structure": "a calculated one from the Alexandria database"}, "ground_state": {"method": "r²SCAN", "program": "dft", "energy_above_hull_meV_per_atom": 15, "magnetic_order": "none"}, "notes_on_the_results": {"notes": ["The free electrons' plasma energy is 4.79 eV (5.5 across c and 3.1 along c). The plasmon is given for light polarised across c, where the crystal conducts best. That polarisation's ε₁ first rises through zero at 1.78 eV, but with an ε₂ of 11 that is too damped to count as a plasmon. The lowest zero that is sharp, or has little loss, is the plasmon at 17.46 eV.", "For light polarised across c, the ε₂ of the transitions between bands is already over 1 at 0.3 eV, the lowest energy that is looked at, so no onset is given. A clear window, in which it stays under 1 just above the plasmon, is looked for only where the plasmon lies under 5 eV.", "At 633 nm, depending on the polarisation, it reflects 43% across c and 48% along c, a contrast of 6 points by the unrounded values.", "The absorption of a small sphere of it in water has no strong, clear peak between 0.5 and 5 eV, but rises to 52 μm² per μm³ by 5 eV. The sphere's plasmon needs ε₁ near −3.5 and a small ε₂.", "From 5.66 eV to 7.09 eV, ε₁ is negative for one polarisation and positive for another, and that is the widest of several such stretches. But to count as hyperbolic it has to be larger in size than ε₂ in both, and no such range is 0.05 eV wide. Within that stretch it comes nearest at 6.07 eV, where ε is 0.99 + 6.1i across c and −1.0 + 6.1i along c."]}, "run_times": {"this_property": ["r²SCAN single point with independent-particle optics (10 atoms, 384 k-points, 192-point k-mesh for the optics, 131 bands, k·p interpolation between the k-points): 51 s on 4 vCPUs (AMD EPYC)."]}}